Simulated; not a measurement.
{"step": "Rh(cyclo[CCHCHCHCH])(C2H4)2* → Rh(C2H4)2* + cyclo[CCHCHCHCH]*", "face": "Rh(100)", "about": "Part of a network of reactions for the thermal atomic layer deposition of Rh on itself. The slab was cut from the crystal at rev-vdW-DF2's lattice (a = 3.811 Å), and is 7.6 Å thick, with its lowest 60% of atoms held. In rev-vdW-DF2 its surface energy is 14% above that of the lowest face that was tried, (111). In rev-vdW-DF2's tests of this slab with Cl, CO and an adatom, a finer k-mesh than the energies' moved an energy of adsorption by up to 0.01 eV (0.6%), a wider cell (where the site was the same) by 0.007 eV (0.4%), and more held layers by 0.02 eV (1.1%), where the percentages are of those energies' mean size.", "method": "Plane-wave PAW DFT in our DFT code. rev-vdW-DF2 made the structures and vibrations, from starts that learned potentials proposed, and r²SCAN+rVV10, optB88-vdW and RPBE are single points on those structures. optB88-vdW is close kin to rev-vdW-DF2, so their agreement shows little, and RPBE has no dispersion, so it binds large fragments too weakly. A star marks what is adsorbed. Each fragment is alone in its cell on a clean face, where a film that grows is crowded and rough. Energies are electronic, with no zero-point energy unless they say so. The slab is Rh125, with its lowest 75 atoms held, in a cell of 1.82 nm² by 25 Å, with a dipole correction. Its k-mesh is 2×2 shifted for structures and 3×3 shifted for energies, which are extrapolated from a Gaussian smearing of 0.2 eV. Each energy had a search for lower electronic states. rev-vdW-DF2's also tested for a magnet, and the other methods have spin only where it found one. Wavenumbers are with the slab held still, so by the reduced mass the stretch of a bond to one of its atoms is too low, by up to about half where that atom is much the lighter. Reactants and products are each at their lowest found, and apart, from runs that aren't among those timed here. Atoms count as bonded within 1.22 times the sum of their covalent radii plus 0.1 Å, and hollows of different stacking aren't told apart.", "search": "The learned potential PET-MAD began 32 scans, and refined the lowest, which it also tried at 24 other places. Another learned potential climbed from 32 copies of the lowest tops. DFT tried 3 of the lowest paths, and a lower one may exist. Moves between sites and conformers are taken to be faster than the step. One calculator jumped between all these structures, which is the likely cause of any warning on its trajectory's energy.", "known_errors": ["Against 15 barriers of small molecules on Ru, Rh, Ir and NiAl, derived from measurements (three are those of functionals that match molecular beams, one of them RPBE), the mean absolute error was 0.41 eV (46% of the mean size) in rev-vdW-DF2, 0.50 (55%) in r²SCAN+rVV10, 0.35 (39%) in optB88-vdW and 0.16 (18%) in RPBE. On average rev-vdW-DF2 put the 7 from the gas 0.56 eV (77%) too low, the 5 splittings on the surface 0.29 eV (31%) too low and the 3 recombinations 0.28 eV (22%) too high. In rev-vdW-DF2, 29 differences between them of over 0.2 eV (0.87 on average) were 58% off, and 86% had the right sign. So rev-vdW-DF2 missed our pass mark (0.2 eV and 25%, with differences under 50% off and 85% right in sign). RPBE met it. Trends between faces are barely tested. No measured case had a halogen, a precursor or a large ligand, or was on Mo or a silicide.", "In all 26 whole reactions that were checked against tabulated enthalpies (of metal halides, carbonyls and RuO₄), all four methods put the way from the gaseous precursor to the film too far uphill, by a mean 1.6 to 1.9 eV a molecule (47% to 57% of the mean size). Their spread doesn't show this error, and how it's shared among the steps is unknown.", "A random 162 steps were searched again on PET-MAD alone, about three times as hard and from another seed. In rev-vdW-DF2 its top was over 0.1 eV lower (about 14% of a typical barrier) in 24, and that much higher in 11. Only 10 of the lower ones were converged saddles that lead to the products, and those were at most 0.5 eV lower.", "As a test of the program alone, VASP made r²SCAN+rVV10 single points on the same structures for 1099 steps of smaller fragments without spin. Its barriers differed from our DFT code's by a mean 0.004 eV (0.6% of their mean size), and by at most 0.03."], "outcome": "The top is a saddle that was converged on DFT's forces, with a negative curvature along its mode. DFT relaxations from its two sides gave the structures before and after it. Those could stop at 0.05 eV/Å, so either may be a shelf and no true minimum.", "top_above_the_reactants_eV": {"rev-vdW-DF2": 0.56, "r²SCAN+rVV10": 0.55, "optB88-vdW": 0.53, "RPBE": 0.47, "range": "0.09 eV, 17% of their mean size (0.03 eV without RPBE)"}, "reaction_energy_eV": {"rev-vdW-DF2": 0.21, "r²SCAN+rVV10": 0.14, "optB88-vdW": 0.18, "RPBE": 0.04, "range": "0.17 eV, 119% of their mean size (0.07 eV without RPBE)", "signs": "agree"}, "rates": {"about": "By transition-state theory, at kT/h over the highest in free energy of the top and the two sides, with no tunnelling, diffusion or count of equivalent paths. Where two fragments meet, a constant is per site, and is to be multiplied by both coverages. The adsorbate's atoms vibrate harmonically on a rigid slab, with imaginary modes and those under 50 cm⁻¹ raised to that, which understates the entropy of what is loosely bound.", "°C": [200, 300, 400], "forward": {"rev-vdW-DF2_zero_point_change_to_the_top_eV": -0.03, "rev-vdW-DF2_prefactor_over_the_top_at_300_°C_per_s": "4.9e+12", "log10_rate_constant_per_s": {"rev-vdW-DF2": [7.0, 8.1, 8.8], "r²SCAN+rVV10": [7.1, 8.1, 8.8], "optB88-vdW": [7.3, 8.3, 9.0], "RPBE": [8.0, 8.8, 9.4], "range": [1.0, 0.7, 0.6], "range_without_RPBE": [0.3, 0.2, 0.2]}}, "backward": {"rev-vdW-DF2_zero_point_change_to_the_top_eV": -0.02, "rev-vdW-DF2_prefactor_over_the_top_at_300_°C_per_s": "1.8e+12", "log10_rate_constant_per_s": {"rev-vdW-DF2": [8.7, 9.3, 9.8], "r²SCAN+rVV10": [8.1, 8.8, 9.3], "optB88-vdW": [8.7, 9.3, 9.8], "RPBE": [7.9, 8.6, 9.2], "range": [0.8, 0.7, 0.6], "range_without_RPBE": [0.6, 0.5, 0.5]}}}, "in_rev-vdW-DF2": {"apart": {"Rh(cyclo[CCHCHCHCH])(C2H4)2*": "Rh to 4 Rh; C to 2 Rh; H to 1 Rh; C to 1 Rh (×5)", "Rh(C2H4)2*": "Rh to 4 Rh; C to 1 Rh (×2)", "cyclo[CCHCHCHCH]*": "C to 1 Rh (×5)"}, "along_the_path": {"before": {"eV_against_the_top_on_the_structures_mesh": -0.55, "parting_Rh1–C14_Å": 2.11, "bonded": "Rh to 4 Rh; C to 2 Rh; H to 1 Rh; C to 1 Rh (×5)"}, "top": {"eV_against_the_top_on_the_structures_mesh": 0.0, "parting_Rh1–C14_Å": 3.13, "bonded": "Rh to 4 Rh; C to 2 Rh; H to 1 Rh; C to 1 Rh (×5)"}, "after": {"eV_against_the_top_on_the_structures_mesh": -0.01, "parting_Rh1–C14_Å": 3.28, "bonded": "Rh to 4 Rh; C to 2 Rh; H to 1 Rh; C to 1 Rh (×5)"}}, "at_the_top": {"bonds_to_the_slab_Å": {"Rh1–Rh(s)": [2.57, 2.65, 2.66, 2.69], "C11–Rh(s)": [2.13, 2.44], "H12–Rh(s)": [1.87], "C14–Rh(s)": [1.95], "C15–Rh(s)": [2.12], "C17–Rh(s)": [2.26], "C19–Rh(s)": [2.25], "C21–Rh(s)": [2.12]}, "own_bonds_Å": {"Rh1–C2": 2.15, "Rh1–C5": 2.16, "C2–C5": 1.41, "Rh1–C8": 2.11, "C8–C11": 1.47, "C11–H12": 1.17, "C14–C15": 1.47, "C15–C17": 1.47, "C17–C19": 1.43, "C14–C21": 1.47, "C19–C21": 1.47}, "bader_charge_e": -0.33, "bader_charges_e": {"Rh1": 0.23, "C2": -0.12, "C5": -0.09, "C8": -0.09, "C11": -0.17, "C14": -0.16, "C15": -0.11, "C17": -0.09, "C19": -0.09, "C21": -0.11}, "work_function_eV": {"clean": 5.37, "with_it": 4.62}, "d_band_centre_of_the_bonded_atoms_when_clean_eV": -1.69, "largest_move_of_a_slab_atom_Å": 0.2, "wavenumbers_cm-1": "39 68 83 93 94 111 120 137 145 152 195 210 285 335 357 387 394 433 474 520 575 577 622 663 685 721 754 775 783 790 862 863 898 911 928 929 940 942 994 1025 1041 1077 1139 1173 1174 1202 1211 1216 1291 1334 1343 1382 1400 1472 2232 2910 2960 2962 3012 3021 3024 3029 3054 3095 3099 3108", "structure_Å": "Rh1 0.00 0.00 1.89; C2 -1.40 -1.11 3.08; H3 -1.91 -0.38 3.72; H4 -2.06 -1.74 2.48; C5 -0.09 -1.55 3.39; H6 0.28 -2.49 2.98; H7 0.40 -1.21 4.31; C8 1.87 0.48 2.75; H9 1.48 0.82 3.72; H10 2.49 -0.41 2.83; C11 2.41 1.57 1.92; H12 3.57 1.49 1.88; H13 2.20 2.58 2.29; C14 -2.17 2.25 1.76; C15 -1.92 3.67 2.02; H16 -1.00 4.03 2.50; C17 -3.23 4.30 2.24; H18 -3.36 5.29 2.67; C19 -4.23 3.28 2.23; H20 -5.23 3.40 2.66; C21 -3.59 1.98 2.01; H22 -3.94 1.06 2.49; Rh(s) -1.42 1.46 0.14; Rh(s) -1.43 -1.23 0.01; Rh(s) 1.28 1.49 0.12; Rh(s) 1.27 -1.24 0.04; Rh(s) 3.98 1.47 0.06; Rh(s) -1.44 4.18 0.02; Rh(s) -4.17 4.22 0.19; Rh(s) -4.13 1.49 0.01"}}, "notes": ["Whatever has over nine atoms other than H is in a wider cell than the rest. Each energy is taken against its own cell's clean slab."], "doubts": ["Some of these results are doubtful; see the notes after them."], "notes_on_the_results": {"doubts": ["Rh(cyclo[CCHCHCHCH])(C2H4)2* has a ring that lies on the slab, and holds its Rh by only one carbon, so it's well on the way to splitting.", "On a rigid slab the saddle has no imaginary mode, so its lowest one is left out of the rates."]}, "run_times": ["a search for a fragment's poses with the learned potential PET-MAD (147 atoms): 1,726 s on 16 vCPUs (AMD EPYC).", "a search for a step's saddles with the learned potential PET-MAD (147 atoms): 2,143 s on 16 vCPUs (Intel Xeon).", "rev-vdW-DF2 search for a saddle and its ends in our DFT code, with the learned potential PET-MAD choosing the steps, 2 runs (147 atoms): 816 to 11,866 s each on 16 vCPUs (AMD EPYC, Intel Xeon).", "rev-vdW-DF2 relaxation of a slab in our DFT code (125 atoms): 209 s on 16 vCPUs (Intel Xeon).", "a run of our DFT code that needed more memory, 2 runs (125 to 147 atoms): 329 to 912 s each on 16 vCPUs (AMD EPYC, Intel Xeon).", "rev-vdW-DF2 single point on a slab in our DFT code, with a search for lower electronic states, 2 runs (125 to 147 atoms): 373 to 1,073 s each on 32 vCPUs (AMD EPYC, Intel Xeon).", "r²SCAN+rVV10 single point on a slab in our DFT code, with a search for lower electronic states, 2 runs (125 to 147 atoms): 561 to 1,726 s each on 16 vCPUs (Intel Xeon).", "optB88-vdW single point on a slab in our DFT code, with a search for lower electronic states, 2 runs (125 to 147 atoms): 151 to 610 s each on 16 vCPUs (AMD EPYC, Intel Xeon).", "RPBE single point on a slab in our DFT code, with a search for lower electronic states, 2 runs (125 to 147 atoms): 150 to 285 s each on 16 vCPUs (AMD EPYC, Intel Xeon).", "rev-vdW-DF2 single point on a slab in our DFT code, with a search for lower electronic states (125 atoms): 210 s on 16 vCPUs (Intel Xeon).", "searches for saddles and their ends with a learned potential, and not DFT (147 atoms): 53 s on one shared H100.", "rev-vdW-DF2 force constants of an adsorbate by finite differences in our DFT code, 4 runs (147 atoms): 1,734 to 3,829 s each on 16 vCPUs (Intel Xeon)."]}